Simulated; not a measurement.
{"what": "The least recoil energy that knocks Ti(OH) off a surface, as in sputtering and in the ion step of plasma atomic layer etching", "surface": "hydroxylated anatase TiO₂(001), with 4.7 terminal OH per nm²", "kick": "It's given to the group Ti(OH), led by its Ti, along the outward normal. All its atoms get the same velocity, whereas a real collision usually hits one. Of a recoil of the Ti alone, only 74% would be the motion of the group as a whole, so its threshold could be quite different.", "series": "Other records change the material, its ending, the modifier, its coverage, the kicked atoms or the angle.", "method": "Born–Oppenheimer molecular dynamics in plane-wave PAW DFT, with r²SCAN in VASP, a cutoff of 400 eV and no dipole correction. It has Γ alone, Gaussian smearing of 0.08 eV, whose free energy it follows, and the PAW files H, O and Ti_pv.", "search": "The kicked atoms are given one common velocity, and the rest start still, at 0 K. Velocity Verlet moves them on VASP's forces, with no thermostat and a time step that keeps each move under about 0.1 Å. As bonds stretch, the electrons are solved again from spin-polarised starts, and a lower state is taken. A trial near the threshold then goes back to about where that state became the lower. The energy that it still gains is added to the outward motion of the kicked atoms and their ligands. A trial ends once the leading atom has turned back, or has come clear, with whatever it carries, by 2.5 Å more than the covalent radii's sum and at least 4 Å, or by 0.8 Å less once it's over the whole slab and pulled by under 0.2 eV/Å. One that does neither in 1.6 ps or 700 steps, or that nears the slab's next image, counts as not leaving. One that is clear counts as leaving if it has energy to spare. That is its kinetic energy along the normal, less the binding that remains and the numerical drift of the total energy, of which a hot molecule, or one with atoms that weren't kicked, is charged only its rise's share. The binding comes from the slab and the fragment calculated apart, each neutral and as it stands. Kicks are tried until one that takes it off and one that doesn't lie within 6%. That assumes that a stronger kick never does less, which can fail where the atom runs into others or can take them with it. Where that seemed likely, a weaker kick was tried too.", "limits": "This is one site and one direction, and counts only the first flight. What leaves is taken to be neutral, and the electrons stay in their lowest state that was found. Their total spin is free to change, which a real flight may be too quick for, and would then cost more. There are no vibrations, which would spread the threshold, and no spin–orbit coupling, which would lower it for a heavy open-shell atom. It isn't the ion energy at which sputtering begins, since an ion passes on only part of its energy, and that has to be turned outwards.", "check_against_measurements": "Three thresholds in r²SCAN were checked against electron-beam damage. A threshold's largest part is the energy to free an atom, which was checked by 24 elements' cohesive energies, without zero-point or spin–orbit terms. In r²SCAN those are a mean of 0.36 eV (6%) off, and the differences between elements 0.51 eV (25%), of which 94% have the right sign. The three thresholds meet the marks that were set beforehand, and those differences miss theirs, of 20%. Neither check has a surface of this sort, so it's unchecked.", "slab": "Ti₃₆H₁₂O₇₈, over 128 Å². The slab was cut from the bulk crystal, with 4 trilayers, of which the lowest 2 are held. Split water has opened every third row of its Ti–O–Ti bridges, at places that were sought with the learned potential PET-MAD and ranked in r²SCAN+rVV10. Its back has the same ending, which is held too. The spacing of the opened rows is this cell's, and the slab leaves out the real clean face's reconstruction. One OH in six gives no hydrogen bond. Its lattice is r²SCAN+rVV10's, from our DFT code. Its free atoms were relaxed in r²SCAN in VASP, to a largest force of 0.04 eV/Å.", "threshold_in_r²SCAN": {"eV": 15.9, "between_eV": [15.86, 16.73], "found": "where the spare energy vanishes, by interpolation", "the_Ti_leaves_just_above_it_as": "TiO(OH)"}, "the_kicked_atoms": {"about": "In r²SCAN, before the kick. Bonds are judged by distance, up to 1.25 times the covalent radii's sum, but none is counted between a compound's cations, and only one for an H on a non-metal. Bader's charges scatter by about 0.1 e between like atoms.", "kicked_mass_Da": 64.9, "depth_of_the_Ti_under_the_highest_atom_Å": 2.25, "bonds_to_the_rest_Å": {"Ti–O": [1.82, 1.97, 2.0, 2.04]}, "bonds_within_the_group_Å": {"Ti–O": [1.76], "O–H": [1.0]}, "Bader_charges_e": {"the_kicked_Ti": 2.22, "the_whole_group": 1.77, "mean_of_the_atoms_that_hold_it": {"O": -1.14}}, "the_slab's_gap_on_these_k_points_eV": 2.8}, "frozen_removal_energy": {"about": "The energy to take the kicked atoms far away with every atom frozen, theirs and the slab's, as single points on the r²SCAN structure. The slab and the free atoms are each neutral, and each the lowest that a few starting spins led to. The other methods start from r²SCAN's electronic states, and only rVV10 has long-range dispersion. Nothing relaxes, so it's more than a desorption energy.", "eV": {"r²SCAN": 17.2, "r²SCAN+rVV10": 17.5, "PBEsol": 17.45, "RPBE": 15.6, "HSE06": 16.9}, "the_methods": "agree that it costs energy", "spread_eV": 1.91, "spread_%_of_r²SCAN's": 11.1, "moments_in_r²SCAN_μB": {"free Ti(OH)": 3, "the slab that is left": 3.0}}, "trials_in_r²SCAN": [{"kick_eV": 15.86, "outcome": "TiO(OH) comes clear, but would fall back", "after_fs": 185, "steps_calculated": 163, "highest_rise_of_the_group's_centre_Å": 5.07, "kinetic_energy_along_the_normal_eV": 0.78, "binding_that_remains_eV": 0.76, "spare_eV": -0.06, "gained_by_changes_of_spin_state_eV": 0.03, "drift_of_the_total_energy_%_of_the_kick": 1.4}, {"kick_eV": 16.73, "outcome": "TiO(OH) leaves", "after_fs": 135, "steps_calculated": 124, "highest_rise_of_the_group's_centre_Å": 4.74, "kinetic_energy_along_the_normal_eV": 1.71, "binding_that_remains_eV": 0.78, "spare_eV": 0.84, "gained_by_changes_of_spin_state_eV": 0.04, "drift_of_the_total_energy_%_of_the_kick": 1.2}, {"kick_eV": 24.38, "outcome": "TiO(OH) leaves", "after_fs": 85, "steps_calculated": 90, "highest_rise_of_the_group's_centre_Å": 4.95, "kinetic_energy_along_the_normal_eV": 9.62, "binding_that_remains_eV": 0.59, "spare_eV": 8.95, "gained_by_changes_of_spin_state_eV": 0.01, "drift_of_the_total_energy_%_of_the_kick": 0.5}], "the_slowest_flight_that_left": {"about": "In r²SCAN, after the kick of 16.73 eV. The rise, the kinetic energy and the pull are along the normal, for the centre of mass of the kicked atoms with any ligands that hung on them, less any that have broken away. Their moment is that within the PAW spheres, which hold only part of it.", "columns": ["fs", "rise_Å", "kinetic_energy_eV", "the_cell's_potential_energy_eV", "pull_back_eV_per_Å", "moment_μB"], "rows": [[7.63, 0.53, 15.17, 1.48, 4.82, 0.0], [15.18, 1.01, 12.46, 3.58, 6.25, 0.0], [24.36, 1.53, 9.0, 5.85, 7.05, 0.0], [34.78, 2.01, 5.64, 8.1, 6.39, 0.0], [48.9, 2.52, 3.45, 9.95, 3.35, 0.0], [67.44, 3.02, 1.66, 10.58, 1.71, 0.0], [89.22, 3.52, 2.22, 12.52, -1.5, 0.0], [107.56, 4.01, 2.75, 11.69, -2.42, 0.0], [124.94, 4.51, 2.11, 11.87, 4.11, 0.56]], "hardest_pull_eV_per_Å": 7.17, "at_a_rise_of_Å": 1.67, "as_TiO(OH)_comes_clear": {"angle_from_the_normal_deg": 2, "kinetic_energy_of_its_sideways_motion_eV": 0.0, "kinetic_energy_of_its_rotation_and_vibration_eV": 0.97, "kinetic_energy_of_the_slab_eV": 2.12, "largest_move_of_an_atom_of_the_slab_Å": 1.88}}, "tests_of_the_method": {"The frozen removal energy in r²SCAN on a shifted 2×2 mesh": {"eV": 17.28, "difference_eV": 0.08, "difference_%": 0.5}}, "structure": {"about": "In Å, with atoms counted from 0.", "cell": [[11.325, 0.0, 0.0], [0.0, 11.325, 0.0], [0.0, 0.0, 25.8]], "symbols": ["H", "H", "H", "O", "H", "H", "H", "O", "O", "O", "O", "O", "O", "O", "O", "O", "O", "O", "Ti", "Ti", "Ti", "Ti", "Ti", "Ti", "Ti", "Ti", "Ti", "O", "O", "O", "O", "O", "O", "O", "O", "O", "O", "O", "O", "O", "O", "O", "O", "O", "O", "Ti", "Ti", "Ti", "Ti", "Ti", "Ti", "Ti", "Ti", "Ti", "O", "O", "O", "O", "O", "O", "O", "O", "O", "O", "O", "O", "O", "O", "O", "O", "O", "O", "Ti", "Ti", "Ti", "Ti", "Ti", "Ti", "Ti", "Ti", "Ti", "O", "O", "O", "O", "O", "O", "O", "O", "O", "O", "O", "O", "O", "O", "O", "O", "O", "O", "Ti", "Ti", "Ti", "Ti", "Ti", "Ti", "Ti", "Ti", "Ti", "O", "O", "O", "O", "O", "O", "O", "O", "O", "O", "O", "H", "H", "H", "O", "H", "H", "H"], "positions": [[8.209, 0.358, 2.0], [1.219, 0.565, 2.51], [5.074, 3.08, 2.616], [7.602, 0.597, 2.709], [11.316, 2.146, 2.725], [7.426, 2.144, 2.76], [3.692, 1.567, 2.768], [11.254, 3.138, 2.788], [0.296, 0.587, 2.818], [3.492, 0.589, 2.821], [7.269, 3.125, 2.881], [4.137, 3.077, 2.883], [3.805, 9.166, 3.598], [7.56, 5.909, 3.598], [0.017, 5.879, 3.621], [11.28, 9.149, 3.622], [3.733, 5.895, 3.627], [7.571, 9.197, 3.658], [11.31, 4.165, 4.206], [3.755, 10.856, 4.22], [7.536, 10.867, 4.233], [7.527, 4.213, 4.252], [11.322, 10.812, 4.269], [3.772, 4.221, 4.28], [3.772, 7.538, 4.405], [-0.001, 7.499, 4.414], [7.549, 7.511, 4.417], [5.666, 11.151, 4.643], [9.453, 11.131, 4.65], [1.91, 3.917, 4.657], [9.411, 4.004, 4.693], [1.871, 10.9, 4.752], [5.663, 7.532, 4.775], [5.644, 4.198, 4.778], [1.884, 7.566, 4.78], [9.434, 7.519, 4.785], [11.323, 3.737, 6.187], [7.551, 11.246, 6.197], [3.781, 11.277, 6.204], [7.541, 3.722, 6.218], [3.765, 3.738, 6.233], [11.315, 11.25, 6.237], [3.774, 7.502, 6.328], [7.546, 7.479, 6.333], [11.324, 7.494, 6.337], [9.431, 3.734, 6.633], [1.874, 3.714, 6.639], [5.655, 11.305, 6.639], [9.438, 11.298, 6.65], [1.89, 11.271, 6.658], [5.659, 3.75, 6.664], [1.887, 7.501, 6.727], [5.658, 7.518, 6.728], [9.437, 7.51, 6.728], [1.876, 1.839, 7.058], [5.665, 1.846, 7.06], [9.434, 1.844, 7.06], [5.66, 9.404, 7.093], [1.883, 5.615, 7.093], [9.427, 9.398, 7.096], [9.435, 5.617, 7.103], [1.894, 9.389, 7.119], [5.657, 5.632, 7.125], [1.883, 7.514, 8.683], [5.653, 11.287, 8.622], [9.434, 7.507, 8.701], [9.456, 11.294, 8.656], [5.66, 7.516, 8.719], [1.872, 11.294, 8.674], [9.444, 3.725, 8.702], [1.863, 3.723, 8.696], [5.666, 3.72, 8.712], [9.432, 9.413, 9.049], [1.888, 9.416, 9.06], [5.659, 9.41, 9.052], [1.877, 5.621, 9.115], [5.656, 1.825, 9.106], [9.437, 1.861, 9.117], [1.887, 1.861, 9.127], [5.666, 5.59, 9.148], [9.429, 5.606, 9.146], [7.548, 9.405, 9.451], [11.324, 9.366, 9.459], [3.771, 9.413, 9.465], [7.557, 1.802, 9.532], [3.775, 5.63, 9.556], [11.323, 5.615, 9.568], [3.763, 1.823, 9.562], [11.32, 1.801, 9.577], [7.541, 5.632, 9.603], [9.435, 9.419, 11.009], [5.663, 9.497, 11.011], [1.895, 6.059, 11.023], [1.883, 9.438, 11.027], [5.674, 1.435, 11.018], [9.452, 5.868, 11.103], [5.631, 5.75, 11.158], [9.419, 1.71, 11.126], [1.882, 1.734, 11.137], [11.321, 9.398, 11.388], [7.548, 9.402, 11.391], [3.775, 9.44, 11.401], [3.769, 6.098, 11.518], [7.548, 1.388, 11.515], [0.009, 6.089, 11.549], [0.007, 1.442, 11.555], [3.792, 1.425, 11.562], [7.555, 6.048, 11.604], [11.298, 11.096, 12.139], [3.834, 7.783, 12.163], [7.611, 11.053, 12.192], [7.505, 7.772, 12.181], [11.31, 7.792, 12.211], [3.734, 11.066, 12.226], [3.395, 4.966, 12.936], [0.26, 4.994, 12.921], [4.081, 2.515, 12.939], [7.207, 2.508, 12.945], [7.649, 5.036, 13.042], [3.852, 3.494, 13.014], [0.096, 4.011, 13.057], [7.563, 4.041, 13.093], [11.253, 2.482, 13.098], [2.454, 4.968, 13.2], [6.268, 2.5, 13.225], [10.715, 2.2, 13.85]], "held_atoms": [0, 1, 2, 3, 4, 5, 6, 7, 8, 9, 10, 11, 12, 13, 14, 15, 16, 17, 18, 19, 20, 21, 22, 23, 24, 25, 26, 27, 28, 29, 30, 31, 32, 33, 34, 35, 36, 37, 38, 39, 40, 41, 42, 43, 44, 45, 46, 47, 48, 49, 50, 51, 52, 53, 54, 55, 56, 57, 58, 59, 60, 61, 62], "kicked_atoms": [107, 118, 121], "direction_of_the_kick": [0, 0, 1], "moves_of_over_0.2_Å_by_the_end_of_the_trial_at_16.73_eV": {"Ti 75": [0.02, 0.1, 0.24], "Ti 80": [-0.19, -0.03, 0.1], "O 81": [0.0, 0.42, 0.01], "O 85": [0.03, 0.15, 0.24], "O 90": [-0.16, -0.34, 0.06], "O 91": [0.14, -0.4, 0.05], "O 92": [0.11, -0.12, 0.29], "O 95": [0.26, -0.16, 0.05], "O 96": [-0.09, -0.17, 0.23], "Ti 99": [-0.03, -0.17, 0.11], "Ti 100": [0.03, 0.35, -0.11], "Ti 101": [0.04, -0.15, 0.16], "Ti 102": [0.02, -0.09, 0.3], "Ti 103": [0.01, 0.34, -0.08], "Ti 104": [0.14, -0.11, 0.23], "Ti 107": [0.03, 0.13, 4.56], "O 108": [-0.17, -0.14, -0.06], "O 109": [-0.03, -0.08, 0.36], "O 110": [0.03, 0.26, -0.08], "O 111": [0.19, -0.63, 2.71], "O 112": [-0.03, -0.1, 0.2], "O 113": [0.23, -0.11, -0.01], "O 114": [0.0, -0.03, 0.47], "O 115": [-0.24, 0.01, 0.35], "O 116": [-0.21, 0.0, -0.04], "O 117": [0.09, 0.61, -0.31], "O 118": [-0.16, 0.91, 5.2], "H 120": [-0.38, 0.05, 0.26], "H 121": [-0.06, 2.14, 6.07], "O 122": [0.03, -0.19, 0.09], "H 123": [0.01, -0.02, 0.48], "H 124": [0.69, 1.48, -0.93], "H 125": [1.43, 0.06, -0.22]}}, "run_times": ["r²SCAN relaxation in VASP (126 atoms): 1,263 s on 32 vCPUs (AMD EPYC).", "single point in VASP (r²SCAN), 7 runs (122 to 126 atoms): 132 to 1,889 s each on 32 vCPUs (AMD EPYC, Intel Xeon).", "single points of a free atom or molecule in VASP, in several spin states (r²SCAN), 4 runs (3 to 4 atoms): 213 to 321 s each on 16 vCPUs (AMD EPYC, Intel Xeon).", "a leg of a r²SCAN trajectory in VASP, 13 runs (126 atoms): 2,111 to 6,463 s each on 32 vCPUs (AMD EPYC, Intel Xeon).", "single points in VASP (r²SCAN, r²SCAN+rVV10, PBEsol, RPBE), 2 runs (123 to 126 atoms): 226 to 686 s each on 32 vCPUs (AMD EPYC).", "single points of a free atom or molecule in VASP, in several spin states (r²SCAN, r²SCAN+rVV10, PBEsol, RPBE) (3 atoms): 354 s on 16 vCPUs (AMD EPYC).", "r²SCAN single point in VASP, with Bader's charges by critic2 (126 atoms): 135 s on 32 vCPUs (AMD EPYC).", "single points in VASP (r²SCAN, HSE06), 2 runs (123 to 126 atoms): 1,075 to 3,623 s each on 32 vCPUs (AMD EPYC, Intel Xeon).", "single points of a free atom or molecule in VASP, in several spin states (r²SCAN, HSE06) (3 atoms): 242 s on 16 vCPUs (Intel Xeon)."]}